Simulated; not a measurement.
{"formula": "CdZnS2", "space_group": "Pmc2_1", "property": "point defect", "of": {"defect": "Cd on Zn's site"}, "method": {"name": "r²SCAN supercell at one k-point, searched from several starting structures in PBEsol, corrected for its size, and set against HSE06's band edges", "program": "VASP 6.6.1, with our DFT code for the band edges and the permittivity, and pydefect 0.10.1 for the correction", "known_error": "This sort of defect wasn't checked systematically, but donors' levels deeper than 0.1 eV were 0.4 eV from measured ones on average, and anion vacancies' 0.6 eV; formation energies were 0.5 eV off for Schottky and Frenkel pairs, nearly all in halides, and a like calculation of neutral oxygen vacancies was 0.8 eV off."}, "notes": ["Charges from +2 to −2 were calculated, in a supercell of 48 atoms whose images lie 9.5 Å apart. There, at one mean-value k-point, away from Γ, VASP relaxed 17 defect structures with PBEsol, and then, with r²SCAN, the best at each charge that the defect held. A relaxation stops, often at its first step in the second functional, once it is predicted to gain under 4 meV more in the first or 8 meV in the second, and that gain is counted. One that runs out of steps may have up to 50 meV left. The size correction (after Kumagai and Oba) uses a static permittivity of 8.6 to 9.1 by axis.", "An electron that might trap itself beside it wasn't sought. Only the nearest neighbours are listed, so longer bonds may be left out. HSE06 often makes so wide a gap too narrow, by a few tenths of an eV or, in the widest, by over 2 eV, so levels may lie further from one edge or both than is given, and one just inside the true gap may be missed. The edges' error also passes into the formation energies of charged states, and of those with a shallow or localised carrier.", "The remaining notes are on the crystal's structure and ground state.", "The gap in r²SCAN is typically 20 to 30% too narrow, by our tests."], "caution": "Some of these results are doubtful; see the notes after them.", "values": {"host_band_gap_eV": 2.62, "stable_charges": [0], "transition_levels": [], "formation_energy_with_fermi_level_at_valence_band_top_eV": {"0": 0.06}, "formation_energy_with_fermi_level_in_mid_gap_eV": 0.06, "growth_for_these_energies": {"favours_the_defect": "most", "chemical_potentials_from_elements_at_0_K_eV": {"Cd": 0.0, "Zn": -0.34}, "in_equilibrium_with": ["the phases into which the crystal would decompose, in its place", "solid CdS from the Materials Project", "solid ZnS from the Materials Project"]}}, "structure": {"cell": {"a": 3.951, "b": 6.937, "c": 6.516}, "sites": [["Cd", "2a", 0, 0.1718, 0], ["Zn", "2b", 0.5, 0.338, 0.4961], ["S", "2a", 0, 0.1803, 0.3903], ["S", "2b", 0.5, 0.3533, 0.8548]], "relaxed_in": "r²SCAN", "starting_structure": "a calculated one from the Alexandria database"}, "ground_state": {"method": "r²SCAN", "program": "our DFT code", "energy_above_hull_meV_per_atom": 13, "magnetic_order": "none"}, "notes_on_the_results": {"notes": ["Aligned by the mean electrostatic potential, HSE06's valence-band top lies 0.42 eV below r²SCAN's, and its conduction-band bottom 0.20 eV above r²SCAN's, whose gap is 2.00 eV with the supercell's settings. Unless it is said below, a deep level stays put while those edges move, so its depth changes by that edge's shift.", "The defect is neutral at every Fermi level, with no level in the gap.", "At a charge of 0, it has 4 S at 2.51 Å, where Zn had 4 S at 2.33 to 2.36 Å.", "These energies put the crystal 13 meV per atom above its competing phases of other formulas, which is within the functional's error, so it is taken as level with them, which narrows the chemical potentials' range or fixes them.", "With the Fermi level at the valence-band top, the formation energy is 1.28 eV at a charge of +2. By these runs that charge is never stable, and in a larger cell the defect may not keep it.", "Another form of this crystal is 5 meV per atom lower, so this one may be unstable to a distortion that this supercell can't hold."]}, "run_times": {"this_property": ["Our DFT code, r²SCAN single point (8 atoms, 54 k-points): 10 s on 4 vCPUs (AMD EPYC).", "Our DFT code, HSE06 single point (8 atoms, 54 k-points): 39 s on 16 vCPUs (AMD EPYC).", "Our DFT code, r²SCAN single point with band energies (8 atoms, 108 k-points, bands at 4 k-points): 12 s on 4 vCPUs (AMD EPYC).", "Our DFT code, r²SCAN DFPT Γ-point phonons, permittivity and Born charges with their ground state (8 atoms, 90 k-points, further k-points of its own for the field's response): 36 s on 16 vCPUs (AMD EPYC).", "pydefect, finite-size charge corrections, 15 runs: 2 to 3 s each on 4 vCPUs (Intel Xeon), summing to 32 s.", "Its runs, timed or not, include those on the perfect crystal, and any on an element, but not those behind its hull of competing phases."]}}